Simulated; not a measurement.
{"material": "amorphous SiO₂/largely crystalline HfO₂ with an oxide layer of 75% Lu and 25% P", "family": "dipole layers between amorphous silica and largely crystalline hafnia", "design": {"dopant": "Lu", "codopant": "P", "share": 25}, "added_cations_1e14_per_cm2": {"Lu": 5.44, "P": 1.81}, "method": "Learned potentials made this structure. NEP89 quenched the two films, and PET-MAD relaxed them, and then, with every mass set to 25 u, melted the middle of the stack at 5000 K, held it at 3200 K for 4.5 ps, cooled it to 1400 K in 9 ps and then to 100 K, and relaxed it. r²SCAN at 500 eV (PAW, Γ point, dipole correction) then relaxed it for up to 12 steps, towards 0.12 eV/Å. Atoms tagged 0 stayed where the potentials put them, and those tagged 2 moved as one body. The undoped stacks' and crystalline oxides' values were calculated beforehand in the DFT code, with the same PAW files. A threshold shift is the vacuum step of a blank, which is the same stack with a layer of HfO₂, less this stack's. In trials with P alone, no chain of bonds joined the silica to the hafnia in 3 of 16 cells. The shift of such a cell is that of two separate faces with the oxide between them, and not of a bonded gate stack.", "check_against_measurements": "This method missed its check: for six elements, differences between mean shifts were 0.32 V off, where 0.25 was allowed and predicting no change gives 0.44. That supports a large change's direction, and not its size. The other quantities are unchecked. No measured shift was compared for Lu. No measured shift was compared for P.", "limits": "There is no silicon channel, gate metal or fixed charge, and the layer was put at the interface by hand. The potentials have no explicit long-range electrostatics. PET-MAD's energies favour large dipoles more than r²SCAN's do, so it probably exaggerates differences between layers. The slab's free faces can set its gap. The melt's height is fixed by an assumed volume for each oxide, which the added thickness mostly repeats.", "note": "This is one small glass. Its step scatters from glass to glass by 0.6 to 1.2 V, depending on the layer, so only the mean of many is a prediction. A state's shares are as the DFT code divides it among the atoms, and another division would give other shares.", "zero_of_the_shifts": "The blank only adds HfO₂ to HfO₂, which should shift nothing, yet its vacuum step lies 0.26 ± 0.05 V from that of the stack with no layer, for an unknown cause. So the zero of these shifts is unsure by about that much, and those from the blank were mostly more negative than the measured ones.", "threshold_shift_of_all_cells_V": {"mean": -0.301, "standard_error": 0.088, "cells": 125, "mean_from_the_stack_with_no_layer": -0.046}, "r2SCAN": {"vacuum_step_hafnia_less_silica_eV": -1.201, "slab_gap_eV": 4.03, "highest_filled_state_shares": {"O": 0.96, "Si": 0.0, "Hf": 0.04, "Lu": 0.0, "P": 0.0}, "lowest_empty_state_shares": {"O": 0.44, "Si": 0.0, "Hf": 0.56, "Lu": 0.0, "P": 0.0}, "threshold_shift_V": -0.657, "largest_force_left_eV_per_angstrom": 0.103, "dopants": {"Lu": {"effective_coordination_number": 5.13, "oxygen_bond_angstrom": 2.189, "share_of_its_oxygens_on_Si": 0.32, "share_of_its_oxygens_on_Hf": 0.64}, "P": {"effective_coordination_number": 3.96, "oxygen_bond_angstrom": 1.537, "share_of_its_oxygens_on_Si": 0.25, "share_of_its_oxygens_on_Hf": 0.38}}, "Si_O_Si_bridges": 42, "oxygens_on_one_Si": 12, "O_O_bonds": 0}, "structure_from_the_learned_potentials": {"cell_angstrom": [10.5, 10.5, 29.0], "elements": "O O Si O Si O O O O O Si Si O O O O O O O Si O O Si O O O O O Si O O O O Si O Si O Si O O Si O O O Si O O O Si O Si Si Si Si Si O O O O O O O O O Si Si Si Si O Si O Si Hf O O O Hf Hf O O O O O O Hf Hf O O O O O O O O O O O O O O O Hf Hf O O Hf Hf O O Hf Hf O O O Hf O O Hf Hf Hf O Hf O O O O O Hf O O Hf Hf O Hf O O O O Hf Hf O O Hf Hf O Lu O Lu O Lu Lu O O O P O O O O Lu Lu O O O P O", "tags": "0001001101111000001110110011010100000101011001001011111111001111100000001122122121212221211112212222221121111222212211221121211222112111121211121111111111111111111111", "positions_angstrom": [[3.497, 2.172, 6.116], [4.709, 10.22, 8.443], [0.591, 2.062, 8.478], [7.363, 2.556, 9.194], [2.102, 1.363, 6.126], [1.678, 7.81, 5.019], [0.706, 1.915, 10.059], [5.608, 0.977, 10.599], [9.574, 1.588, 8.135], [8.58, 0.576, 10.421], [7.072, 4.096, 9.597], [9.622, 5.182, 11.199], [6.022, 4.583, 10.762], [1.025, 2.388, 5.461], [9.637, 4.157, 6.209], [4.038, 8.484, 5.671], [7.383, 0.137, 8.085], [5.687, 0.768, 6.276], [5.042, 7.302, 10.595], [4.93, 5.722, 11.221], [10.397, 6.099, 10.108], [10.448, 8.305, 8.751], [4.53, 1.021, 9.39], [8.49, 4.471, 10.306], [1.365, 6.654, 7.399], [8.922, 6.267, 7.83], [8.228, 7.562, 10.081], [2.368, 7.812, 9.666], [2.509, 8.99, 5.777], [8.962, 9.098, 12.086], [2.26, 10.498, 5.251], [2.194, 2.534, 11.987], [4.19, 7.248, 8.047], [8.236, 1.189, 8.953], [9.948, 6.637, 5.484], [6.011, 10.142, 7.418], [7.526, 5.428, 5.79], [3.776, 7.008, 9.58], [5.747, 3.474, 6.191], [5.078, 2.23, 12.81], [4.978, 2.168, 6.731], [8.905, 6.266, 12.242], [10.474, 4.126, 12.075], [4.911, 2.234, 8.374], [9.001, 5.64, 6.338], [6.885, 7.624, 12.614], [5.216, 6.1, 6.151], [1.629, 1.094, 7.675], [1.422, 3.715, 12.729], [0.963, 3.523, 7.838], [5.366, 6.387, 17.052], [9.471, 7.058, 9.133], [1.83, 1.255, 11.039], [5.51, 0.746, 12.184], [8.212, 7.71, 11.714], [3.61, 5.49, 10.221], [4.904, 5.881, 12.823], [1.138, 2.976, 14.238], [6.573, 4.87, 8.244], [2.074, 9.091, 7.329], [1.423, 10.431, 11.802], [3.106, 1.039, 10.071], [9.442, 1.088, 13.016], [4.556, 10.073, 12.66], [8.617, 0.197, 11.989], [6.244, 4.941, 6.637], [4.938, 7.596, 6.679], [1.471, 7.997, 8.324], [6.199, 8.6, 6.951], [1.042, 6.544, 5.8], [1.518, 5.007, 5.516], [0.704, 3.779, 6.236], [9.618, 9.619, 19.491], [2.589, 3.879, 18.737], [6.342, 6.537, 22.166], [9.842, 4.014, 21.976], [6.423, 4.35, 19.551], [8.092, 5.422, 22.458], [8.088, 9.301, 23.912], [9.52, 7.667, 19.714], [6.342, 4.013, 21.975], [1.183, 5.629, 20.188], [2.842, 6.536, 22.168], [2.251, 1.484, 19.772], [4.591, 5.423, 22.458], [1.09, 0.174, 22.444], [8.095, 6.862, 23.978], [10.021, 0.981, 18.489], [9.841, 1.294, 22.158], [10.274, 3.711, 17.933], [5.414, 6.366, 15.364], [7.658, 8.058, 15.22], [8.097, 5.21, 20.193], [4.589, 9.302, 23.916], [4.592, 6.861, 23.981], [7.42, 2.631, 18.825], [6.339, 9.265, 21.963], [4.59, 4.048, 23.927], [9.842, 6.539, 22.156], [4.589, 1.606, 23.973], [9.842, 9.268, 21.961], [6.342, 8.012, 23.549], [2.987, 5.982, 19.143], [4.534, 5.221, 20.227], [2.842, 9.263, 21.962], [3.271, 5.757, 14.48], [8.831, 2.154, 17.458], [7.953, 0.061, 20.2], [5.677, 0.474, 17.798], [1.09, 5.422, 22.457], [9.842, 8.01, 23.543], [1.092, 4.048, 23.929], [1.091, 1.606, 23.975], [9.181, 5.944, 15.051], [2.842, 8.011, 23.549], [2.841, 1.289, 22.157], [8.977, 9.038, 17.543], [9.507, 7.833, 15.98], [9.842, 2.755, 23.556], [6.341, 2.755, 23.555], [5.055, 9.622, 15.487], [4.233, 0.636, 16.377], [8.09, 4.048, 23.931], [5.194, 2.681, 19.875], [2.84, 4.012, 21.973], [2.921, 7.909, 19.254], [1.673, 5.339, 15.584], [4.59, 0.173, 22.443], [1.087, 6.861, 23.979], [6.341, 1.289, 22.16], [3.303, 2.982, 20.279], [10.382, 4.762, 16.125], [8.091, 1.606, 23.977], [2.82, 9.814, 19.612], [8.968, 3.293, 15.709], [3.783, 6.072, 17.308], [0.948, 9.938, 20.22], [1.09, 9.301, 23.915], [9.872, 5.855, 19.395], [8.091, 0.176, 22.443], [4.584, 0.095, 20.33], [10.121, 6.327, 17.421], [6.251, 0.969, 19.627], [2.841, 2.755, 23.553], [0.254, 8.692, 14.827], [5.136, 8.369, 13.723], [5.929, 7.738, 17.67], [1.722, 9.339, 13.55], [7.974, 0.838, 16.223], [6.91, 9.354, 16.771], [7.25, 6.019, 14.135], [2.392, 0.65, 14.545], [2.24, 5.051, 12.933], [4.192, 3.88, 14.511], [5.342, 3.006, 14.146], [6.196, 5.13, 17.759], [6.704, 3.73, 13.981], [3.121, 7.729, 13.964], [0.45, 1.467, 16.03], [8.093, 1.877, 14.429], [1.372, 2.087, 18.019], [2.735, 2.346, 16.192], [7.069, 0.478, 12.679], [2.865, 0.052, 17.693], [1.655, 1.835, 15.188], [5.561, 1.918, 15.214]]}, "structure_after_r2SCAN": {"cell_angstrom": [10.5, 10.5, 29.0], "elements": "O O Si O Si O O O O O Si Si O O O O O O O Si O O Si O O O O O Si O O O O Si O Si O Si O O Si O O O Si O O O Si O Si Si Si Si Si O O O O O O O O O Si Si Si Si O Si O Si Hf O O O Hf Hf O O O O O O Hf Hf O O O O O O O O O O O O O O O Hf Hf O O Hf Hf O O Hf Hf O O O Hf O O Hf Hf Hf O Hf O O O O O Hf O O Hf Hf O Hf O O O O Hf Hf O O Hf Hf O Lu O Lu O Lu Lu O O O P O O O O Lu Lu O O O P O", "tags": "0001001101111000001110110011010100000101011001001011111111001111100000001122122121212221211112212222221121111222212211221121211222112111121211121111111111111111111111", "positions_angstrom": [[3.497, 2.172, 6.116], [4.709, 10.22, 8.443], [0.591, 2.062, 8.478], [7.375, 2.56, 9.199], [2.102, 1.363, 6.126], [1.678, 7.81, 5.019], [0.713, 1.932, 10.056], [5.645, 0.965, 10.562], [9.574, 1.588, 8.135], [8.593, 0.548, 10.396], [7.1, 4.104, 9.593], [9.688, 5.172, 11.16], [6.057, 4.603, 10.752], [1.025, 2.388, 5.461], [9.637, 4.157, 6.209], [4.038, 8.484, 5.671], [7.383, 0.137, 8.085], [5.687, 0.768, 6.276], [5.043, 7.323, 10.587], [4.954, 5.734, 11.198], [10.442, 6.08, 10.052], [10.448, 8.305, 8.751], [4.543, 1.02, 9.384], [8.525, 4.464, 10.306], [1.365, 6.654, 7.399], [8.922, 6.267, 7.83], [8.25, 7.548, 10.054], [2.368, 7.808, 9.666], [2.509, 8.99, 5.777], [9.032, 9.086, 12.053], [2.26, 10.498, 5.251], [2.272, 2.566, 11.927], [4.19, 7.248, 8.047], [8.236, 1.189, 8.953], [9.948, 6.637, 5.484], [6.011, 10.142, 7.418], [7.526, 5.428, 5.79], [3.78, 7.01, 9.576], [5.747, 3.474, 6.191], [5.134, 2.214, 12.756], [4.978, 2.168, 6.731], [9.011, 6.281, 12.202], [10.554, 4.136, 12.038], [4.911, 2.234, 8.374], [9.001, 5.64, 6.338], [6.95, 7.587, 12.545], [5.216, 6.1, 6.151], [1.629, 1.094, 7.675], [1.509, 3.741, 12.689], [0.963, 3.523, 7.838], [5.486, 6.383, 16.943], [9.492, 7.049, 9.116], [1.855, 1.28, 11.015], [5.548, 0.722, 12.143], [8.283, 7.703, 11.676], [3.637, 5.485, 10.198], [4.935, 5.896, 12.792], [1.225, 2.961, 14.171], [6.573, 4.87, 8.244], [2.074, 9.091, 7.329], [1.435, 10.455, 11.762], [3.12, 1.038, 10.049], [9.474, 1.096, 12.961], [4.578, 10.051, 12.594], [8.655, 0.178, 11.959], [6.244, 4.941, 6.637], [4.938, 7.596, 6.679], [1.471, 7.997, 8.324], [6.199, 8.6, 6.951], [1.042, 6.544, 5.8], [1.518, 5.007, 5.516], [0.704, 3.779, 6.236], [9.737, 9.613, 19.388], [2.687, 3.86, 18.568], [6.451, 6.531, 22.012], [9.951, 4.008, 21.822], [6.523, 4.334, 19.44], [8.201, 5.416, 22.304], [8.196, 9.295, 23.757], [9.727, 7.657, 19.581], [6.451, 4.006, 21.82], [1.306, 5.588, 20.061], [2.95, 6.53, 22.013], [2.422, 1.444, 19.606], [4.7, 5.416, 22.304], [1.199, 0.168, 22.289], [8.204, 6.856, 23.824], [10.145, 0.952, 18.386], [9.95, 1.287, 22.004], [10.382, 3.67, 17.848], [5.554, 6.364, 15.27], [7.783, 8.036, 15.139], [8.18, 5.231, 20.069], [4.698, 9.296, 23.761], [4.7, 6.855, 23.827], [7.521, 2.63, 18.745], [6.448, 9.259, 21.808], [4.699, 4.042, 23.773], [9.951, 6.533, 22.002], [4.698, 1.6, 23.818], [9.951, 9.262, 21.806], [6.451, 8.005, 23.394], [3.079, 5.948, 18.973], [4.624, 5.223, 20.07], [2.95, 9.256, 21.807], [3.37, 5.759, 14.5], [8.939, 2.14, 17.396], [8.061, 0.055, 20.063], [5.772, 0.468, 17.685], [1.199, 5.416, 22.302], [9.951, 8.004, 23.389], [1.201, 4.042, 23.774], [1.2, 1.599, 23.82], [9.3, 5.923, 14.966], [2.95, 8.005, 23.394], [2.949, 1.283, 22.002], [9.079, 9.008, 17.456], [9.622, 7.801, 15.909], [9.95, 2.749, 23.402], [6.45, 2.749, 23.4], [5.188, 9.611, 15.378], [4.338, 0.602, 16.265], [8.199, 4.042, 23.776], [5.279, 2.666, 19.757], [2.948, 4.006, 21.818], [2.956, 7.869, 19.079], [1.759, 5.285, 15.552], [4.698, 0.167, 22.288], [1.195, 6.855, 23.824], [6.45, 1.283, 22.006], [3.396, 2.985, 20.124], [10.462, 4.724, 16.045], [8.2, 1.6, 23.822], [2.94, 9.77, 19.466], [9.026, 3.276, 15.65], [3.889, 6.061, 17.124], [1.08, 9.939, 20.091], [1.199, 9.295, 23.76], [9.979, 5.829, 19.304], [8.2, 0.17, 22.288], [4.702, 0.046, 20.184], [10.218, 6.289, 17.335], [6.35, 0.962, 19.51], [2.95, 2.749, 23.398], [0.372, 8.677, 14.772], [5.205, 8.336, 13.637], [6.016, 7.738, 17.582], [1.818, 9.302, 13.466], [8.076, 0.813, 16.179], [7.035, 9.345, 16.674], [7.38, 6.009, 14.071], [2.496, 0.633, 14.424], [2.323, 5.07, 12.934], [4.293, 3.879, 14.464], [5.434, 3.008, 14.072], [6.298, 5.122, 17.651], [6.791, 3.732, 13.874], [3.203, 7.714, 13.966], [0.555, 1.417, 15.916], [8.124, 1.862, 14.392], [1.476, 2.05, 17.897], [2.84, 2.311, 16.084], [7.099, 0.421, 12.638], [2.956, -0.024, 17.534], [1.757, 1.802, 15.085], [5.692, 1.92, 15.136]]}, "run_times": ["melt and quench of 2 cells with the learned potential PET-MAD, 64 runs (166 atoms): 4,031 to 7,036 s each on 4 vCPUs (AMD EPYC).", "r²SCAN relaxation, 126 runs (166 atoms): 109 to 1,159 s each on 16 vCPUs (AMD EPYC, Intel Xeon).", "HSE06 single point, 4 runs (166 atoms): 487 to 1,197 s each on 16 vCPUs (AMD EPYC, Intel Xeon)."]}